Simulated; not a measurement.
{"material": "Ni₃Sn₄ on α-Ga₂O₃(0001)", "family": "contacts to zinc oxide and gallium oxide", "design": {"semiconductor": "alpha-Ga2O3", "face": "(0001)", "contact": "Ni3Sn4"}, "name": "Ni₃Sn₄ on α-Ga₂O₃(0001)", "semiconductor": "alpha-Ga2O3", "semiconductor_face": "(0001)", "contact": "Ni3Sn4", "contact_structure": "relaxed from COD 2106093", "contact_space_group": "C2/m", "spin": "none, so any magnetic order is left out", "terminating_element": null, "segregated_element": null, "method": "Periodic cells of alternating semiconductor and contact, each with two interfaces and its own orientation of the contact, which takes the strain. The learned potential PET-MAD chose each cell's endings and arrangement. Our DFT code then relaxed all but the semiconductor's middle in r²SCAN (PAW, 480 eV). A barrier joins r²SCAN's Fermi level to the bulk's HSE06 band edges through the electrostatic potential in that middle, with spin–orbit coupling in the valence edge. It and the interface energy are means of the cell's two interfaces. The interface energy is against the bulk semiconductor and the strained contact, whose strain energy is the learned potential's, at the chemical potentials given, which are in the middle of any range that is left free, and against the pure element for any added atoms. That with no reservoir has each cell at the potentials that favour it least, of those that the two crystals allow. A relaxation has settled once its forces are under 0.12 eV/Å and the next step promises under 0.03 eV, or once they are under 0.35 eV/Å and two steps have gained under 0.03 eV.", "check_against_measurements": {"summary": "This method failed its comparison with measurements on such contacts. Against published electron barriers of 28 contacts on ZnO and β-Ga₂O₃, it was 0.57 eV off (root mean square), and 0.28 eV too low on average. The difference between two contacts was 0.75 eV off, which is worse than the 0.25 eV of predicting none, as it makes barriers vary with the metal far more than measured ones do. Compounds and interface energies are unchecked. That comparison came before the search was made to favour stoichiometric faces, and a rerun of most of its cases was still worse than predicting none. The calculated gaps of ZnO and β-Ga₂O₃ are only 2.50 and 4.19 eV, against a measured 3.35 (as quoted in Allen's thesis, University of Canterbury, 2008) and 4.88 (as quoted by Mock et al., Physical Review B 96, 245205, 2017), so hole barriers are probably too low. So these values are this method's, and aren't known to be a real contact's.", "properties": {}}, "notes": ["every interface is clean and at 0 K; the search lets the outer 3 to 4 Å of each crystal mix, which for a reactive metal can take up most or all of the contact, as that may be only 11 Å thick", "the search is short and can miss the lowest arrangement, and the barriers have no image lowering or band bending", "the k-mesh is shifted to leave out the zone's centre, so states at a band's very edge aren't sampled; a negative barrier means that the Fermi level lies in the band, and its size is rough", "VASP supplied the band edges' small steps from the k-mesh to the true extrema, and the spin–orbit shift", "in choosing the cells, any more or less O than a stoichiometric face has was priced at whichever end of the semiconductor's range of chemical potentials favours it least"], "electron_barrier_eV": 1.42, "hole_barrier_eV": 3.2, "hse06_band_gap_eV": 4.62, "interface_energy_J_per_m2": 1.38, "interface_energy_with_no_reservoir_J_per_m2": 1.46, "values_are": "means over the cells", "cells_without_a_result": 0, "barrier_standard_error_eV": 0.16, "barrier_standard_error_is": "from the 0.27 eV by which such a contact's cells usually scatter", "chemical_potentials_against_the_elements_eV": {"Ga": -2.59, "O": -1.72, "Ni": -0.29, "Sn": -0.21}, "cells": [{"contact_face": "(110)", "contact_strains_percent": [4.7, -4.8], "area_angstrom2": 64.5, "formula": "Ga60Ni22O90Sn33", "electron_barrier_eV": 1.35, "hole_barrier_eV": 3.27, "interface_energy_J_per_m2": 1.39, "rough_electron_barriers_at_the_semiconductors_upper_and_lower_faces_from_the_field_in_its_middle_eV": [1.47, 1.23], "k_mesh": [6, 2, 1], "largest_force_eV_per_angstrom": 0.08, "relaxation_settled": true, "thickest_mixed_layer_angstrom": 0.0, "contact_atoms": 55, "contact_atoms_over_3.6_angstrom_from_the_semiconductors": 41, "structure_from_the_learned_potential": {"lattice_angstrom": [[4.984, 0.0, 0.0], [-2.492, 12.95, 0.0], [2.897, -3.09, 39.143]], "species": ["Ni", "Ni", "Sn", "Sn", "Ni", "Ni", "Sn", "Sn", "Sn", "Sn", "Ni", "Sn", "Ni", "Sn", "Sn", "Ga", "Ga", "Ga", "O", "O", "O", "O", "O", "O", "O", "O", "O", "Ga", "Ga", "Ga", "Ga", "Ga", "Ga", "O", "O", "O", "O", "O", "O", "O", "O", "O", "Ga", "Ga", "Ga", "Ga", "Ga", "Ga", "O", "O", "O", "O", "O", "O", "O", "O", "O", "Ga", "Ga", "Ga", "Ga", "Ga", "Ga", "O", "O", "O", "O", "O", "O", "O", "O", "O", "Ga", "Ga", "Ga", "Ga", "Ga", "Ga", "O", "O", "O", "O", "O", "O", "O", "O", "O", "Ga", "Ga", "Ga", "Ga", "Ga", "Ga", "O", "O", "O", "O", "O", "O", "O", "O", "O", "Ga", "Ga", "Ga", "Ga", "Ga", "Ga", "O", "O", "O", "O", "O", "O", "O", "O", "O", "Ga", "Ga", "Ga", "Ga", "Ga", "Ga", "O", "O", "O", "O", "O", "O", "O", "O", "O", "Ga", "Ga", "Ga", "Ga", "Ga", "Ga", "O", "O", "O", "O", "O", "O", "O", "O", "O", "Ga", "Ga", "Ga", "Ga", "Ga", "Ga", "O", "O", "O", "O", "O", "O", "O", "O", "O", "Ga", "Ga", "Ga", "Sn", "Sn", "Ni", "Sn", "Ni", "Sn", "Sn", "Sn", "Ni", "Ni", "Sn", "Sn", "Ni", "Ni", "Sn", "Sn", "Ni", "Ni", "Sn", "Sn", "Sn", "Sn", "Ni", "Ni", "Sn", "Sn", "Ni", "Ni", "Sn", "Sn", "Ni", "Ni", "Sn", "Sn", "Sn", "Sn", "Ni", "Ni", "Sn", "Sn"], "cartesian_positions_angstrom": [[0.72, 4.882, -14.806], [-0.379, 11.443, -14.636], [-0.604, 6.933, -14.26], [0.725, 0.495, -13.951], [1.894, 7.468, -14.1], [3.231, 0.917, -13.995], [4.287, 3.407, -13.198], [-1.818, 9.874, -13.202], [2.038, 5.248, -12.647], [0.891, 11.75, -12.327], [3.244, 7.443, -11.918], [0.775, 8.457, -11.876], [4.521, 1.388, -11.777], [2.036, 1.354, -10.91], [-0.115, 5.788, -10.594], [-0.187, 2.7, -9.793], [2.516, 7.336, -9.662], [0.048, 11.407, -9.628], [4.065, 4.354, -9.278], [1.644, 2.791, -9.179], [1.674, 0.09, -9.126], [1.501, 5.773, -9.077], [-0.916, 9.988, -9.008], [1.739, 11.437, -8.94], [-0.748, 7.02, -8.882], [1.656, 8.723, -8.882], [3.977, 1.384, -8.822], [2.406, 4.294, -8.212], [-2.489, 12.917, -8.093], [0.001, 8.662, -8.036], [2.5, 10.077, -7.752], [2.509, 1.41, -7.584], [-0.029, 5.811, -7.461], [0.905, 4.298, -6.856], [3.215, 3.038, -6.809], [3.194, 5.617, -6.79], [-1.715, 11.632, -6.764], [-1.518, 8.642, -6.734], [0.796, 1.319, -6.767], [0.794, 9.943, -6.692], [3.455, -0.001, -6.684], [0.758, 7.306, -6.67], [2.499, 7.222, -5.882], [0.002, 11.491, -5.9], [-0.015, 2.859, -5.922], [2.499, 4.313, -5.323], [0.005, 8.654, -5.272], [4.982, -0.024, -5.291], [-0.745, 4.194, -4.531], [1.731, 5.863, -4.512], [-0.982, 7.185, -4.499], [1.74, 8.492, -4.469], [-0.76, 10.206, -4.478], [1.513, 11.508, -4.474], [-0.763, 12.825, -4.486], [4.227, 1.581, -4.517], [1.516, 2.881, -4.526], [0.0, 5.755, -3.657], [2.492, 10.072, -3.657], [2.492, 1.439, -3.657], [2.492, 7.194, -3.064], [0.0, 11.511, -3.064], [0.0, 2.878, -3.064], [3.249, 8.761, -2.24], [0.757, 7.066, -2.24], [3.471, 5.755, -2.24], [3.249, 0.128, -2.24], [-1.736, 11.382, -2.24], [0.979, 10.072, -2.24], [0.757, 4.445, -2.24], [3.249, 2.75, -2.24], [0.979, 1.439, -2.24], [0.0, 8.633, -1.417], [0.0, 0.0, -1.417], [2.492, 4.316, -1.417], [0.0, 5.755, -0.823], [2.492, 10.072, -0.823], [2.492, 1.439, -0.823], [1.736, 5.627, 0.0], [-0.757, 7.322, 0.0], [1.513, 8.633, 0.0], [-0.757, 9.944, 0.0], [1.736, 11.639, 0.0], [-0.979, 12.95, 0.0], [4.228, 1.311, 0.0], [1.736, 3.006, 0.0], [4.005, 4.316, 0.0], [2.492, 7.194, 0.823], [0.0, 11.511, 0.823], [0.0, 2.878, 0.823], [0.0, 8.633, 1.417], [2.492, 12.95, 1.417], [2.492, 4.316, 1.417], [0.757, 10.2, 2.24], [3.249, 8.505, 2.24], [0.979, 7.194, 2.24], [0.757, 1.567, 2.24], [0.757, 12.821, 2.24], [-1.513, 11.511, 2.24], [3.249, 5.884, 2.24], [0.757, 4.188, 2.24], [3.471, 2.878, 2.24], [2.492, 10.072, 3.064], [2.492, 1.439, 3.064], [0.0, 5.755, 3.064], [2.492, 7.194, 3.657], [0.0, 11.511, 3.657], [0.0, 2.878, 3.657], [-0.76, 7.055, 4.487], [1.735, 8.765, 4.486], [-0.982, 10.079, 4.488], [1.73, 11.389, 4.5], [1.738, 0.133, 4.499], [4.006, 1.445, 4.501], [1.737, 2.748, 4.503], [-0.751, 4.433, 4.503], [1.514, 5.751, 4.496], [-0.004, 8.629, 5.292], [2.49, 12.955, 5.297], [2.497, 4.317, 5.307], [2.489, 10.072, 5.898], [2.483, 1.444, 5.902], [0.01, 5.749, 5.904], [0.755, 7.327, 6.714], [-1.507, 8.635, 6.708], [0.75, 9.945, 6.725], [3.256, 5.609, 6.726], [-1.732, 11.645, 6.735], [0.985, 4.301, 6.756], [3.463, 0.015, 6.755], [0.754, 1.321, 6.764], [3.242, 2.988, 6.785], [2.491, 7.197, 7.491], [0.008, 11.491, 7.536], [-0.001, 2.892, 7.569], [-2.492, 12.921, 8.118], [-0.017, 8.64, 8.145], [2.505, 4.332, 8.157], [-0.98, 7.177, 8.939], [1.736, 8.575, 8.944], [1.689, 5.859, 8.94], [-0.829, 10.195, 8.996], [1.485, 11.543, 8.988], [-0.779, 12.854, 8.988], [-0.764, 4.166, 9.047], [1.556, 2.845, 9.069], [4.309, 1.556, 9.061], [2.57, 1.409, 9.708], [-0.015, 5.75, 9.986], [2.429, 10.113, 9.977], [2.469, 7.208, 10.198], [-0.085, 11.522, 10.33], [0.046, 2.85, 10.436], [0.814, 7.121, 11.092], [3.388, 5.887, 11.22], [0.884, 10.173, 11.193], [3.178, 0.168, 11.211], [-1.726, 11.425, 11.24], [3.171, 8.656, 11.301], [0.719, 4.376, 11.254], [3.252, 2.784, 11.334], [0.835, 1.44, 11.61], [0.028, 8.648, 11.738], [2.454, 4.468, 11.822], [2.373, 12.761, 12.097], [2.539, 1.503, 12.837], [2.737, 7.74, 13.364], [0.203, 8.167, 14.015], [1.12, 10.439, 14.365], [1.446, 12.91, 14.324], [2.358, 4.297, 14.479], [-1.125, 12.399, 15.017], [0.119, 5.944, 15.158], [2.51, 1.87, 15.433], [1.436, 8.494, 16.147], [0.042, 2.352, 15.789], [-1.067, 8.943, 16.171], [2.485, 10.958, 16.604], [3.698, 4.386, 16.604], [1.138, 12.952, 17.241], [2.434, 6.438, 17.41], [1.16, 0.586, 17.449], [-0.046, 6.946, 17.607], [2.334, 2.888, 18.194], [1.162, 9.488, 18.441], [0.043, 4.608, 18.835], [-1.158, 11.211, 18.851], [1.35, 7.144, 19.762], [2.562, 0.631, 19.635], [-1.133, 7.632, 19.926], [0.073, 1.159, 19.814], [2.528, 9.665, 20.566], [3.659, 3.115, 20.46], [1.121, 11.645, 21.164], [2.339, 5.129, 21.125], [-1.37, 12.164, 21.322], [-0.146, 5.618, 21.293], [2.308, 1.59, 22.106], [1.184, 8.156, 22.221], [0.003, 3.319, 22.658], [-1.125, 9.854, 22.759], [1.278, 5.816, 23.436], [0.036, 12.251, 23.503], [-1.2, 6.35, 23.649], [-2.459, 12.75, 23.714]]}, "structure_relaxed_in_r2scan": {"lattice_angstrom": [[4.984, 0.0, 0.0], [-2.492, 12.95, 0.0], [2.873, -3.076, 39.144]], "species": ["Ni", "Ni", "Sn", "Sn", "Ni", "Ni", "Sn", "Sn", "Sn", "Sn", "Ni", "Sn", "Ni", "Sn", "Sn", "Ga", "Ga", "Ga", "O", "O", "O", "O", "O", "O", "O", "O", "O", "Ga", "Ga", "Ga", "Ga", "Ga", "Ga", "O", "O", "O", "O", "O", "O", "O", "O", "O", "Ga", "Ga", "Ga", "Ga", "Ga", "Ga", "O", "O", "O", "O", "O", "O", "O", "O", "O", "Ga", "Ga", "Ga", "Ga", "Ga", "Ga", "O", "O", "O", "O", "O", "O", "O", "O", "O", "Ga", "Ga", "Ga", "Ga", "Ga", "Ga", "O", "O", "O", "O", "O", "O", "O", "O", "O", "Ga", "Ga", "Ga", "Ga", "Ga", "Ga", "O", "O", "O", "O", "O", "O", "O", "O", "O", "Ga", "Ga", "Ga", "Ga", "Ga", "Ga", "O", "O", "O", "O", "O", "O", "O", "O", "O", "Ga", "Ga", "Ga", "Ga", "Ga", "Ga", "O", "O", "O", "O", "O", "O", "O", "O", "O", "Ga", "Ga", "Ga", "Ga", "Ga", "Ga", "O", "O", "O", "O", "O", "O", "O", "O", "O", "Ga", "Ga", "Ga", "Ga", "Ga", "Ga", "O", "O", "O", "O", "O", "O", "O", "O", "O", "Ga", "Ga", "Ga", "Sn", "Sn", "Ni", "Sn", "Ni", "Sn", "Sn", "Sn", "Ni", "Ni", "Sn", "Sn", "Ni", "Ni", "Sn", "Sn", "Ni", "Ni", "Sn", "Sn", "Sn", "Sn", "Ni", "Ni", "Sn", "Sn", "Ni", "Ni", "Sn", "Sn", "Ni", "Ni", "Sn", "Sn", "Sn", "Sn", "Ni", "Ni", "Sn", "Sn"], "cartesian_positions_angstrom": [[0.726, 4.874, -14.832], [-0.357, 11.45, -14.617], [-0.588, 6.938, -14.26], [0.751, 0.513, -13.948], [1.907, 7.466, -14.105], [3.26, 0.879, -14.0], [4.281, 3.41, -13.221], [-1.827, 9.884, -13.212], [2.053, 5.246, -12.675], [0.9, 11.723, -12.309], [3.256, 7.439, -11.916], [0.805, 8.476, -11.893], [4.527, 1.398, -11.782], [2.051, 1.373, -10.901], [-0.122, 5.784, -10.594], [-0.181, 2.697, -9.779], [2.503, 7.334, -9.657], [0.046, 11.417, -9.642], [4.078, 4.36, -9.231], [1.649, 2.79, -9.127], [1.678, 0.099, -9.088], [1.485, 5.776, -9.022], [-0.91, 10.006, -8.971], [1.727, 11.44, -8.91], [-0.755, 7.033, -8.866], [1.664, 8.723, -8.849], [3.986, 1.389, -8.796], [2.409, 4.298, -8.191], [-2.492, 12.919, -8.082], [-0.001, 8.663, -8.026], [2.499, 10.082, -7.743], [2.501, 1.411, -7.59], [-0.016, 5.809, -7.479], [0.914, 4.303, -6.814], [3.214, 3.036, -6.78], [3.21, 5.613, -6.768], [-1.723, 11.635, -6.737], [-1.515, 8.647, -6.709], [0.795, 1.314, -6.736], [0.795, 9.94, -6.668], [3.45, 0.006, -6.66], [0.753, 7.304, -6.649], [2.502, 7.218, -5.886], [0.001, 11.493, -5.9], [-0.018, 2.858, -5.919], [2.497, 4.312, -5.32], [0.006, 8.653, -5.271], [4.982, -0.021, -5.289], [-0.75, 4.191, -4.509], [1.736, 5.862, -4.493], [-0.984, 7.188, -4.481], [1.74, 8.492, -4.455], [-0.758, 10.205, -4.461], [1.512, 11.51, -4.458], [-0.766, 12.823, -4.468], [4.23, 1.581, -4.497], [1.513, 2.884, -4.504], [0.0, 5.755, -3.657], [2.492, 10.072, -3.657], [2.492, 1.439, -3.657], [2.492, 7.194, -3.064], [0.0, 11.511, -3.064], [0.0, 2.878, -3.064], [3.249, 8.761, -2.24], [0.757, 7.066, -2.24], [3.471, 5.755, -2.24], [3.249, 0.128, -2.24], [-1.736, 11.382, -2.24], [0.979, 10.072, -2.24], [0.757, 4.445, -2.24], [3.249, 2.75, -2.24], [0.979, 1.439, -2.24], [0.0, 8.633, -1.417], [0.0, 0.0, -1.417], [2.492, 4.316, -1.417], [0.0, 5.755, -0.823], [2.492, 10.072, -0.823], [2.492, 1.439, -0.823], [1.736, 5.627, 0.0], [-0.757, 7.322, 0.0], [1.513, 8.633, 0.0], [-0.757, 9.944, 0.0], [1.736, 11.639, 0.0], [-0.979, 12.95, 0.0], [4.228, 1.311, 0.0], [1.736, 3.006, 0.0], [4.005, 4.316, 0.0], [2.492, 7.194, 0.823], [0.0, 11.511, 0.823], [0.0, 2.878, 0.823], [0.0, 8.633, 1.417], [2.492, 12.95, 1.417], [2.492, 4.316, 1.417], [0.757, 10.2, 2.24], [3.249, 8.505, 2.24], [0.979, 7.194, 2.24], [0.757, 1.567, 2.24], [0.757, 12.821, 2.24], [-1.513, 11.511, 2.24], [3.249, 5.884, 2.24], [0.757, 4.188, 2.24], [3.471, 2.878, 2.24], [2.492, 10.072, 3.064], [2.492, 1.439, 3.064], [0.0, 5.755, 3.064], [2.492, 7.194, 3.657], [0.0, 11.511, 3.657], [0.0, 2.878, 3.657], [-0.758, 7.056, 4.47], [1.733, 8.766, 4.469], [-0.983, 10.078, 4.472], [1.733, 11.39, 4.483], [1.736, 0.134, 4.485], [4.005, 1.442, 4.484], [1.739, 2.748, 4.487], [-0.752, 4.435, 4.486], [1.513, 5.747, 4.479], [-0.004, 8.629, 5.293], [2.489, 12.955, 5.3], [2.498, 4.316, 5.308], [2.489, 10.074, 5.9], [2.483, 1.443, 5.902], [0.01, 5.748, 5.906], [0.758, 7.329, 6.687], [-1.507, 8.633, 6.684], [0.747, 9.948, 6.701], [3.252, 5.609, 6.702], [-1.731, 11.65, 6.716], [0.985, 4.294, 6.731], [3.466, 0.012, 6.734], [0.748, 1.321, 6.74], [3.245, 2.991, 6.759], [2.489, 7.198, 7.488], [0.008, 11.491, 7.536], [-0.002, 2.89, 7.566], [-2.491, 12.922, 8.123], [-0.018, 8.642, 8.148], [2.504, 4.329, 8.158], [-0.984, 7.172, 8.9], [1.74, 8.57, 8.904], [1.686, 5.865, 8.905], [-0.828, 10.206, 8.956], [1.49, 11.534, 8.963], [-0.768, 12.86, 8.963], [-0.759, 4.16, 9.012], [1.556, 2.837, 9.032], [4.3, 1.555, 9.037], [2.565, 1.413, 9.732], [-0.009, 5.75, 9.971], [2.434, 10.101, 9.974], [2.472, 7.21, 10.189], [-0.079, 11.521, 10.318], [0.049, 2.849, 10.418], [0.81, 7.123, 11.056], [3.396, 5.862, 11.154], [0.882, 10.159, 11.158], [3.184, 0.16, 11.195], [-1.728, 11.434, 11.199], [3.181, 8.669, 11.24], [0.738, 4.375, 11.208], [3.259, 2.773, 11.307], [0.866, 1.437, 11.552], [0.022, 8.64, 11.743], [2.462, 4.473, 11.83], [2.382, 12.759, 12.095], [2.547, 1.497, 12.831], [2.736, 7.79, 13.425], [0.213, 8.17, 14.021], [1.085, 10.445, 14.417], [1.452, 12.903, 14.337], [2.363, 4.333, 14.461], [-1.116, 12.405, 15.027], [0.133, 5.938, 15.16], [2.494, 1.908, 15.408], [1.435, 8.474, 16.171], [0.031, 2.331, 15.83], [-1.065, 8.918, 16.19], [2.498, 10.95, 16.606], [3.689, 4.383, 16.596], [1.154, 12.959, 17.244], [2.433, 6.429, 17.439], [1.188, 0.57, 17.442], [-0.042, 6.894, 17.61], [2.332, 2.889, 18.2], [1.16, 9.516, 18.448], [0.048, 4.568, 18.82], [-1.149, 11.205, 18.848], [1.36, 7.189, 19.779], [2.573, 0.65, 19.647], [-1.128, 7.625, 19.922], [0.084, 1.158, 19.804], [2.533, 9.659, 20.575], [3.657, 3.114, 20.46], [1.117, 11.648, 21.163], [2.337, 5.135, 21.12], [-1.376, 12.149, 21.312], [-0.153, 5.591, 21.265], [2.284, 1.596, 22.097], [1.188, 8.175, 22.236], [0.004, 3.323, 22.659], [-1.107, 9.843, 22.754], [1.262, 5.841, 23.424], [0.019, 12.264, 23.512], [-1.214, 6.364, 23.638], [-2.47, 12.757, 23.693]]}}, {"contact_face": "(110)", "contact_strains_percent": [4.7, -4.8], "area_angstrom2": 64.5, "formula": "Ga60Ni22O90Sn34", "electron_barrier_eV": 1.35, "hole_barrier_eV": 3.27, "interface_energy_J_per_m2": 1.43, "k_mesh": [6, 2, 1], "largest_force_eV_per_angstrom": 0.077, "relaxation_settled": true, "thickest_mixed_layer_angstrom": 0.0, "contact_atoms": 56, "contact_atoms_over_3.6_angstrom_from_the_semiconductors": 42, "structure_from_the_learned_potential": {"lattice_angstrom": [[4.984, 0.0, 0.0], [-2.492, 12.95, 0.0], [0.135, -5.855, 39.615]], "species": ["Ni", "Ni", "Sn", "Sn", "Ni", "Ni", "Sn", "Sn", "Sn", "Sn", "Ni", "Ni", "Sn", "Sn", "Sn", "Ga", "Ga", "Ga", "O", "O", "O", "O", "O", "O", "O", "O", "O", "Ga", "Ga", "Ga", "Ga", "Ga", "Ga", "O", "O", "O", "O", "O", "O", "O", "O", "O", "Ga", "Ga", "Ga", "Ga", "Ga", "Ga", "O", "O", "O", "O", "O", "O", "O", "O", "O", "Ga", "Ga", "Ga", "Ga", "Ga", "Ga", "O", "O", "O", "O", "O", "O", "O", "O", "O", "Ga", "Ga", "Ga", "Ga", "Ga", "Ga", "O", "O", "O", "O", "O", "O", "O", "O", "O", "Ga", "Ga", "Ga", "Ga", "Ga", "Ga", "O", "O", "O", "O", "O", "O", "O", "O", "O", "Ga", "Ga", "Ga", "Ga", "Ga", "Ga", "O", "O", "O", "O", "O", "O", "O", "O", "O", "Ga", "Ga", "Ga", "Ga", "Ga", "Ga", "O", "O", "O", "O", "O", "O", "O", "O", "O", "Ga", "Ga", "Ga", "Ga", "Ga", "Ga", "O", "O", "O", "O", "O", "O", "O", "O", "O", "Ga", "Ga", "Ga", "Ga", "Ga", "Ga", "O", "O", "O", "O", "O", "O", "O", "O", "O", "Ga", "Ga", "Ga", "Sn", "Sn", "Sn", "Ni", "Ni", "Sn", "Sn", "Sn", "Sn", "Ni", "Ni", "Sn", "Sn", "Ni", "Ni", "Sn", "Sn", "Ni", "Ni", "Sn", "Sn", "Sn", "Sn", "Ni", "Ni", "Sn", "Sn", "Ni", "Ni", "Sn", "Sn", "Ni", "Ni", "Sn", "Sn", "Sn", "Sn", "Ni", "Ni", "Sn", "Sn"], "cartesian_positions_angstrom": [[4.227, 0.2, -14.891], [3.206, 6.856, -14.727], [-0.535, 4.742, -14.158], [-1.796, 11.2, -14.112], [0.691, 10.809, -14.199], [1.931, 4.371, -13.884], [0.608, 1.625, -13.384], [-0.313, 8.449, -13.147], [0.458, 12.947, -12.58], [2.038, 6.692, -12.495], [0.338, 3.617, -11.909], [-0.4, 10.692, -11.866], [2.845, 3.072, -11.78], [2.15, 10.284, -10.917], [-0.069, 5.64, -10.535], [2.46, 7.225, -9.719], [0.066, 2.791, -9.67], [-0.14, 11.552, -9.666], [1.638, 8.78, -9.18], [1.704, 11.43, -9.082], [-0.763, 7.126, -9.111], [1.522, 5.748, -9.025], [4.069, 1.415, -8.998], [1.644, 0.124, -8.983], [1.767, 2.846, -8.952], [-0.766, 4.459, -8.901], [-0.996, 10.053, -8.892], [0.0, 8.659, -8.126], [4.97, 0.022, -8.115], [2.482, 4.307, -8.048], [2.496, 1.436, -7.773], [2.516, 10.104, -7.61], [-0.013, 5.73, -7.467], [0.759, 7.327, -6.808], [3.463, 0.007, -6.782], [3.228, 5.666, -6.754], [-1.536, 8.609, -6.776], [0.79, 9.943, -6.77], [3.25, 3.004, -6.73], [0.794, 1.317, -6.733], [-1.744, 11.632, -6.726], [0.976, 4.332, -6.692], [2.482, 7.211, -5.88], [0.011, 11.54, -5.914], [-0.004, 2.834, -5.907], [2.493, 4.288, -5.259], [-0.01, 8.653, -5.301], [4.994, 0.002, -5.315], [-0.754, 4.197, -4.492], [1.737, 5.891, -4.502], [-0.968, 7.197, -4.51], [1.73, 8.503, -4.509], [-0.762, 10.2, -4.509], [1.512, 11.505, -4.503], [-0.751, 12.814, -4.489], [4.226, 1.564, -4.492], [1.503, 2.873, -4.474], [0.0, 5.755, -3.657], [2.492, 10.072, -3.657], [2.492, 1.439, -3.657], [2.492, 7.194, -3.064], [0.0, 11.511, -3.064], [0.0, 2.878, -3.064], [3.249, 8.761, -2.24], [0.757, 7.066, -2.24], [3.471, 5.755, -2.24], [3.249, 0.128, -2.24], [-1.736, 11.382, -2.24], [0.979, 10.072, -2.24], [0.757, 4.445, -2.24], [3.249, 2.75, -2.24], [0.979, 1.439, -2.24], [0.0, 8.633, -1.417], [0.0, 0.0, -1.417], [2.492, 4.316, -1.417], [0.0, 5.755, -0.823], [2.492, 10.072, -0.823], [2.492, 1.439, -0.823], [1.736, 5.627, 0.0], [-0.757, 7.322, 0.0], [1.513, 8.633, 0.0], [-0.757, 9.944, 0.0], [1.736, 11.639, 0.0], [-0.979, 12.95, 0.0], [4.228, 1.311, 0.0], [1.736, 3.006, 0.0], [4.005, 4.316, 0.0], [2.492, 7.194, 0.823], [0.0, 11.511, 0.823], [0.0, 2.878, 0.823], [0.0, 8.633, 1.417], [2.492, 12.95, 1.417], [2.492, 4.316, 1.417], [0.757, 10.2, 2.24], [3.249, 8.505, 2.24], [0.979, 7.194, 2.24], [0.757, 1.567, 2.24], [0.757, 12.821, 2.24], [-1.513, 11.511, 2.24], [3.249, 5.884, 2.24], [0.757, 4.188, 2.24], [3.471, 2.878, 2.24], [2.492, 10.072, 3.064], [2.492, 1.439, 3.064], [0.0, 5.755, 3.064], [2.492, 7.194, 3.657], [0.0, 11.511, 3.657], [0.0, 2.878, 3.657], [-0.758, 7.059, 4.494], [1.737, 8.758, 4.494], [-0.98, 10.078, 4.488], [1.732, 11.384, 4.494], [1.739, 0.133, 4.501], [4.009, 1.445, 4.506], [1.733, 2.748, 4.506], [-0.752, 4.441, 4.499], [1.516, 5.753, 4.497], [-0.002, 8.638, 5.294], [2.492, 12.945, 5.309], [2.494, 4.315, 5.29], [2.492, 10.084, 5.899], [2.494, 1.427, 5.906], [0.001, 5.756, 5.89], [-1.501, 8.642, 6.712], [0.754, 7.315, 6.732], [-1.738, 11.648, 6.734], [0.759, 9.95, 6.734], [0.984, 12.949, 6.754], [0.969, 4.316, 6.755], [3.254, 3.004, 6.757], [3.25, 5.619, 6.744], [0.764, 1.308, 6.764], [2.493, 7.224, 7.492], [0.01, 2.862, 7.541], [-0.008, 11.505, 7.563], [2.502, 4.301, 8.115], [0.008, 8.675, 8.142], [2.483, 12.923, 8.159], [-0.972, 7.178, 8.93], [-0.747, 12.823, 8.974], [1.738, 8.507, 8.968], [-0.788, 10.193, 8.977], [1.759, 5.846, 8.998], [1.541, 2.903, 9.023], [4.196, 1.569, 9.024], [-0.76, 4.182, 9.054], [1.529, 11.505, 9.029], [0.013, 5.781, 9.705], [2.467, 1.405, 9.844], [2.492, 10.074, 10.013], [2.506, 7.205, 10.282], [0.003, 2.853, 10.37], [0.019, 11.485, 10.36], [1.006, 1.46, 11.137], [0.772, 7.054, 11.141], [3.222, 8.664, 11.188], [-1.639, 11.386, 11.231], [0.921, 10.095, 11.244], [3.473, 5.764, 11.263], [0.771, 4.384, 11.352], [3.287, 0.08, 11.324], [3.356, 2.735, 11.446], [-2.346, 12.91, 11.902], [-0.063, 8.717, 11.903], [2.53, 4.296, 11.958], [0.081, 5.87, 12.773], [2.842, 1.236, 13.145], [2.133, 8.447, 14.023], [0.41, 0.827, 14.101], [-0.345, 7.894, 14.147], [2.95, 4.836, 14.733], [2.045, 11.526, 14.824], [0.316, 3.068, 15.387], [-0.604, 9.891, 15.622], [3.054, 7.155, 16.13], [4.297, 0.714, 16.438], [1.801, 0.327, 16.35], [0.538, 6.78, 16.397], [1.784, 4.668, 16.966], [0.763, 11.324, 17.125], [2.013, 9.208, 17.721], [3.23, 2.745, 17.74], [-0.504, 8.663, 17.952], [0.739, 2.248, 17.955], [3.22, 6.248, 18.635], [2.08, 12.768, 18.817], [0.545, 4.536, 19.261], [-0.626, 11.016, 19.307], [4.323, 2.122, 20.126], [3.069, 8.581, 20.101], [1.835, 1.591, 20.29], [0.568, 8.065, 20.275], [0.707, 12.556, 20.988], [1.924, 6.063, 20.864], [2.063, 10.554, 21.58], [3.287, 4.078, 21.565], [-0.438, 10.038, 21.754], [0.8, 3.545, 21.728], [3.256, 7.599, 22.545], [4.577, 1.129, 22.594], [0.551, 5.846, 23.038], [-0.59, 12.367, 23.22], [-0.6, 3.418, 23.897], [-1.85, 9.953, 23.9], [1.894, 2.923, 24.115], [0.617, 9.411, 24.135]]}, "structure_relaxed_in_r2scan": {"lattice_angstrom": [[4.984, 0.0, 0.0], [-2.492, 12.95, 0.0], [0.157, -5.907, 39.656]], "species": ["Ni", "Ni", "Sn", "Sn", "Ni", "Ni", "Sn", "Sn", "Sn", "Sn", "Ni", "Ni", "Sn", "Sn", "Sn", "Ga", "Ga", "Ga", "O", "O", "O", "O", "O", "O", "O", "O", "O", "Ga", "Ga", "Ga", "Ga", "Ga", "Ga", "O", "O", "O", "O", "O", "O", "O", "O", "O", "Ga", "Ga", "Ga", "Ga", "Ga", "Ga", "O", "O", "O", "O", "O", "O", "O", "O", "O", "Ga", "Ga", "Ga", "Ga", "Ga", "Ga", "O", "O", "O", "O", "O", "O", "O", "O", "O", "Ga", "Ga", "Ga", "Ga", "Ga", "Ga", "O", "O", "O", "O", "O", "O", "O", "O", "O", "Ga", "Ga", "Ga", "Ga", "Ga", "Ga", "O", "O", "O", "O", "O", "O", "O", "O", "O", "Ga", "Ga", "Ga", "Ga", "Ga", "Ga", "O", "O", "O", "O", "O", "O", "O", "O", "O", "Ga", "Ga", "Ga", "Ga", "Ga", "Ga", "O", "O", "O", "O", "O", "O", "O", "O", "O", "Ga", "Ga", "Ga", "Ga", "Ga", "Ga", "O", "O", "O", "O", "O", "O", "O", "O", "O", "Ga", "Ga", "Ga", "Ga", "Ga", "Ga", "O", "O", "O", "O", "O", "O", "O", "O", "O", "Ga", "Ga", "Ga", "Sn", "Sn", "Sn", "Ni", "Ni", "Sn", "Sn", "Sn", "Sn", "Ni", "Ni", "Sn", "Sn", "Ni", "Ni", "Sn", "Sn", "Ni", "Ni", "Sn", "Sn", "Sn", "Sn", "Ni", "Ni", "Sn", "Sn", "Ni", "Ni", "Sn", "Sn", "Ni", "Ni", "Sn", "Sn", "Sn", "Sn", "Ni", "Ni", "Sn", "Sn"], "cartesian_positions_angstrom": [[4.215, 0.216, -14.917], [3.196, 6.883, -14.728], [-0.552, 4.754, -14.154], [-1.802, 11.208, -14.123], [0.681, 10.834, -14.234], [1.913, 4.418, -13.902], [0.615, 1.652, -13.436], [-0.293, 8.463, -13.16], [0.43, 12.97, -12.639], [2.036, 6.73, -12.486], [0.318, 3.618, -11.899], [-0.386, 10.7, -11.882], [2.817, 3.118, -11.789], [2.136, 10.361, -10.988], [-0.057, 5.65, -10.516], [2.462, 7.234, -9.721], [0.072, 2.794, -9.655], [-0.14, 11.538, -9.662], [1.657, 8.775, -9.11], [1.709, 11.432, -9.062], [-0.765, 7.114, -9.061], [1.518, 5.754, -8.986], [4.079, 1.423, -8.959], [1.649, 0.111, -8.959], [1.763, 2.843, -8.909], [-0.767, 4.462, -8.879], [-0.976, 10.051, -8.87], [0.006, 8.656, -8.115], [4.972, 0.012, -8.105], [2.484, 4.312, -8.033], [2.496, 1.433, -7.764], [2.509, 10.087, -7.64], [-0.011, 5.738, -7.472], [0.754, 7.325, -6.763], [3.463, 0.011, -6.754], [3.233, 5.661, -6.722], [-1.531, 8.616, -6.745], [0.792, 9.938, -6.74], [3.246, 3.007, -6.701], [0.794, 1.309, -6.705], [-1.752, 11.618, -6.71], [0.974, 4.339, -6.669], [2.483, 7.214, -5.877], [0.007, 11.532, -5.922], [-0.003, 2.837, -5.908], [2.494, 4.291, -5.258], [-0.01, 8.653, -5.303], [4.993, -0.003, -5.315], [-0.757, 4.195, -4.47], [1.74, 5.891, -4.481], [-0.971, 7.199, -4.488], [1.727, 8.5, -4.486], [-0.759, 10.2, -4.489], [1.509, 11.508, -4.483], [-0.752, 12.811, -4.473], [4.23, 1.563, -4.476], [1.503, 2.877, -4.458], [0.0, 5.755, -3.657], [2.492, 10.072, -3.657], [2.492, 1.439, -3.657], [2.492, 7.194, -3.064], [0.0, 11.511, -3.064], [0.0, 2.878, -3.064], [3.249, 8.761, -2.24], [0.757, 7.066, -2.24], [3.471, 5.755, -2.24], [3.249, 0.128, -2.24], [-1.736, 11.382, -2.24], [0.979, 10.072, -2.24], [0.757, 4.445, -2.24], [3.249, 2.75, -2.24], [0.979, 1.439, -2.24], [0.0, 8.633, -1.417], [0.0, 0.0, -1.417], [2.492, 4.316, -1.417], [0.0, 5.755, -0.823], [2.492, 10.072, -0.823], [2.492, 1.439, -0.823], [1.736, 5.627, 0.0], [-0.757, 7.322, 0.0], [1.513, 8.633, 0.0], [-0.757, 9.944, 0.0], [1.736, 11.639, 0.0], [-0.979, 12.95, 0.0], [4.228, 1.311, 0.0], [1.736, 3.006, 0.0], [4.005, 4.316, 0.0], [2.492, 7.194, 0.823], [0.0, 11.511, 0.823], [0.0, 2.878, 0.823], [0.0, 8.633, 1.417], [2.492, 12.95, 1.417], [2.492, 4.316, 1.417], [0.757, 10.2, 2.24], [3.249, 8.505, 2.24], [0.979, 7.194, 2.24], [0.757, 1.567, 2.24], [0.757, 12.821, 2.24], [-1.513, 11.511, 2.24], [3.249, 5.884, 2.24], [0.757, 4.188, 2.24], [3.471, 2.878, 2.24], [2.492, 10.072, 3.064], [2.492, 1.439, 3.064], [0.0, 5.755, 3.064], [2.492, 7.194, 3.657], [0.0, 11.511, 3.657], [0.0, 2.878, 3.657], [-0.757, 7.062, 4.478], [1.736, 8.762, 4.478], [-0.981, 10.076, 4.475], [1.735, 11.384, 4.479], [1.737, 0.134, 4.485], [4.007, 1.443, 4.489], [1.735, 2.747, 4.487], [-0.755, 4.444, 4.48], [1.514, 5.751, 4.478], [-0.0, 8.64, 5.297], [2.492, 12.947, 5.314], [2.492, 4.314, 5.291], [2.492, 10.087, 5.905], [2.495, 1.429, 5.908], [-0.001, 5.756, 5.889], [-1.503, 8.639, 6.691], [0.754, 7.32, 6.705], [-1.737, 11.655, 6.718], [0.753, 9.954, 6.713], [0.987, 12.947, 6.729], [0.971, 4.312, 6.724], [3.255, 3.01, 6.729], [3.244, 5.622, 6.715], [0.758, 1.312, 6.736], [2.489, 7.222, 7.49], [0.009, 2.864, 7.542], [-0.008, 11.513, 7.564], [2.499, 4.301, 8.111], [0.002, 8.676, 8.145], [2.487, 12.936, 8.171], [-0.973, 7.174, 8.903], [-0.74, 12.843, 8.956], [1.736, 8.504, 8.936], [-0.795, 10.205, 8.944], [1.749, 5.855, 8.958], [1.532, 2.898, 8.985], [4.19, 1.577, 8.986], [-0.757, 4.187, 9.002], [1.526, 11.505, 8.999], [0.009, 5.774, 9.71], [2.474, 1.427, 9.88], [2.488, 10.079, 10.002], [2.501, 7.201, 10.267], [-0.006, 2.86, 10.356], [0.015, 11.502, 10.35], [0.976, 1.463, 11.109], [0.768, 7.053, 11.114], [3.223, 8.671, 11.143], [-1.649, 11.402, 11.198], [0.908, 10.091, 11.201], [3.469, 5.764, 11.221], [0.767, 4.402, 11.298], [3.278, 0.082, 11.303], [3.328, 2.741, 11.356], [-2.35, 12.926, 11.904], [-0.072, 8.718, 11.892], [2.524, 4.288, 11.958], [0.062, 5.868, 12.756], [2.851, 1.166, 13.221], [2.161, 8.409, 14.026], [0.389, 0.826, 14.118], [-0.326, 7.902, 14.136], [2.945, 4.803, 14.723], [2.064, 11.507, 14.877], [0.291, 3.065, 15.393], [-0.615, 9.874, 15.668], [3.067, 7.114, 16.14], [4.301, 0.696, 16.47], [1.801, 0.324, 16.36], [0.548, 6.776, 16.392], [1.784, 4.648, 16.964], [0.767, 11.316, 17.15], [2.012, 9.179, 17.742], [3.224, 2.735, 17.779], [-0.51, 8.654, 17.977], [0.728, 2.266, 17.956], [3.243, 6.213, 18.656], [2.099, 12.742, 18.836], [0.544, 4.531, 19.263], [-0.624, 11.001, 19.33], [4.327, 2.066, 20.163], [3.071, 8.531, 20.126], [1.84, 1.586, 20.301], [0.572, 8.05, 20.293], [0.719, 12.549, 21.009], [1.927, 6.028, 20.882], [2.075, 10.528, 21.598], [3.298, 4.042, 21.589], [-0.425, 10.047, 21.764], [0.812, 3.562, 21.727], [3.27, 7.575, 22.56], [4.594, 1.096, 22.627], [0.547, 5.834, 23.056], [-0.598, 12.363, 23.236], [-0.572, 3.359, 23.934], [-1.827, 9.922, 23.913], [1.916, 2.891, 24.111], [0.635, 9.396, 24.149]]}}, {"contact_face": "(100)", "contact_strains_percent": [6.4, -4.3], "area_angstrom2": 43.0, "formula": "Ga40Ni16O60Sn22", "electron_barrier_eV": 1.56, "hole_barrier_eV": 3.06, "interface_energy_J_per_m2": 1.32, "k_mesh": [6, 4, 1], "largest_force_eV_per_angstrom": 0.074, "relaxation_settled": true, "thickest_mixed_layer_angstrom": 0.0, "contact_atoms": 38, "contact_atoms_over_3.6_angstrom_from_the_semiconductors": 30, "structure_from_the_learned_potential": {"lattice_angstrom": [[4.984, 0.0, 0.0], [0.0, 8.633, 0.0], [-0.797, -0.96, 39.675]], "species": ["Sn", "Sn", "Ni", "Ni", "Ni", "Sn", "Ni", "Sn", "Sn", "Ga", "Ga", "O", "O", "O", "O", "O", "O", "Ga", "Ga", "Ga", "Ga", "O", "O", "O", "O", "O", "O", "Ga", "Ga", "Ga", "Ga", "O", "O", "O", "O", "O", "O", "Ga", "Ga", "Ga", "Ga", "O", "O", "O", "O", "O", "O", "Ga", "Ga", "Ga", "Ga", "O", "O", "O", "O", "O", "O", "Ga", "Ga", "Ga", "Ga", "O", "O", "O", "O", "O", "O", "Ga", "Ga", "Ga", "Ga", "O", "O", "O", "O", "O", "O", "Ga", "Ga", "Ga", "Ga", "O", "O", "O", "O", "O", "O", "Ga", "Ga", "Ga", "Ga", "O", "O", "O", "O", "O", "O", "Ga", "Ga", "Ga", "Ga", "O", "O", "O", "O", "O", "O", "Ga", "Ga", "Sn", "Sn", "Ni", "Sn", "Ni", "Ni", "Ni", "Sn", "Sn", "Sn", "Sn", "Ni", "Ni", "Sn", "Sn", "Sn", "Sn", "Ni", "Ni", "Ni", "Ni", "Sn", "Sn", "Sn", "Sn", "Ni", "Ni", "Sn", "Sn"], "cartesian_positions_angstrom": [[3.864, 2.236, -15.991], [3.986, 6.632, -15.857], [1.465, 6.639, -15.631], [1.384, 2.234, -15.572], [4.95, 4.341, -14.922], [2.44, 4.544, -14.33], [4.901, 0.394, -14.312], [2.393, 0.017, -14.12], [4.975, 2.706, -12.902], [4.949, 8.476, -11.974], [2.462, 4.414, -11.734], [3.422, 2.83, -11.349], [0.767, 1.532, -11.28], [3.218, 8.568, -11.27], [0.692, 4.152, -11.229], [0.905, 7.11, -11.214], [3.316, 5.876, -11.156], [2.502, 1.409, -10.361], [4.968, 5.761, -10.294], [2.472, 7.204, -9.994], [0.024, 2.867, -9.77], [1.768, 2.758, -9.022], [1.731, 0.125, -9.013], [4.023, 1.44, -9.006], [1.515, 5.748, -8.991], [4.22, 4.401, -8.969], [4.183, 7.068, -8.951], [4.986, 8.61, -8.158], [2.49, 4.334, -8.114], [2.491, 1.426, -7.539], [4.984, 5.768, -7.529], [0.752, 1.316, -6.755], [0.976, 4.312, -6.74], [3.241, 2.999, -6.739], [3.477, 0.001, -6.736], [0.764, 7.329, -6.733], [3.25, 5.618, -6.722], [-0.006, 2.875, -5.9], [2.497, 7.196, -5.899], [4.986, 0.002, -5.304], [2.49, 4.314, -5.288], [1.738, 8.508, -4.496], [4.227, 1.568, -4.495], [1.512, 2.873, -4.495], [4.23, 4.187, -4.492], [1.732, 5.886, -4.492], [4.006, 7.192, -4.496], [2.492, 1.439, -3.657], [0.0, 5.755, -3.657], [0.0, 2.878, -3.064], [2.492, 7.194, -3.064], [0.757, 4.445, -2.24], [3.249, 2.75, -2.24], [0.979, 1.439, -2.24], [3.249, 0.128, -2.24], [0.757, 7.066, -2.24], [3.471, 5.755, -2.24], [2.492, 4.316, -1.417], [0.0, 0.0, -1.417], [2.492, 1.439, -0.823], [0.0, 5.755, -0.823], [4.228, 1.311, 0.0], [1.736, 3.006, 0.0], [4.005, 4.316, 0.0], [1.736, 5.627, 0.0], [4.228, 7.322, 0.0], [1.513, 8.633, 0.0], [0.0, 2.878, 0.823], [2.492, 7.194, 0.823], [2.492, 4.316, 1.417], [4.984, 8.633, 1.417], [3.249, 5.884, 2.24], [0.757, 4.188, 2.24], [3.471, 2.878, 2.24], [0.757, 1.567, 2.24], [3.249, 8.505, 2.24], [0.979, 7.194, 2.24], [0.0, 5.755, 3.064], [2.492, 1.439, 3.064], [0.0, 2.878, 3.657], [2.492, 7.194, 3.657], [1.731, 2.743, 4.488], [4.228, 4.452, 4.482], [1.517, 5.755, 4.497], [4.234, 7.072, 4.495], [1.741, 0.124, 4.51], [4.003, 1.438, 4.49], [2.493, 4.302, 5.292], [4.985, 8.646, 5.294], [0.003, 5.738, 5.879], [2.492, 1.462, 5.915], [3.296, 3.003, 6.71], [3.257, 5.669, 6.73], [3.455, 8.629, 6.755], [0.978, 4.321, 6.747], [0.762, 1.313, 6.766], [0.73, 7.314, 6.776], [2.472, 7.204, 7.533], [0.021, 2.866, 7.751], [2.508, 4.31, 8.056], [4.975, 0.027, 8.115], [4.162, 4.194, 8.916], [1.588, 2.958, 8.97], [4.259, 1.502, 9.02], [1.796, 5.917, 8.986], [1.727, 8.537, 9.03], [4.052, 7.239, 9.098], [0.028, 5.658, 9.497], [2.531, 1.594, 9.724], [2.503, 7.371, 10.664], [0.099, 1.435, 11.899], [2.574, 1.048, 12.059], [0.048, 5.549, 12.096], [2.522, 5.744, 12.695], [1.103, 7.855, 13.348], [1.028, 3.455, 13.399], [3.493, 3.455, 13.629], [3.608, 7.853, 13.762], [1.329, 5.669, 15.0], [1.333, 1.316, 14.904], [0.033, 7.81, 15.852], [-0.0, 3.488, 15.78], [3.724, 5.647, 16.692], [3.715, 1.33, 16.652], [1.558, 7.798, 17.83], [1.534, 3.488, 17.791], [4.04, 7.799, 18.35], [4.022, 3.489, 18.295], [2.654, 5.641, 19.15], [2.635, 1.332, 19.092], [0.158, 5.638, 19.658], [0.133, 1.329, 19.616], [2.962, 7.802, 20.793], [2.952, 3.483, 20.756], [1.658, 1.319, 21.594], [1.694, 5.644, 21.668], [0.359, 7.815, 22.543], [0.364, 3.462, 22.449]]}, "structure_relaxed_in_r2scan": {"lattice_angstrom": [[4.984, 0.0, 0.0], [0.0, 8.633, 0.0], [-0.772, -0.943, 39.662]], "species": ["Sn", "Sn", "Ni", "Ni", "Ni", "Sn", "Ni", "Sn", "Sn", "Ga", "Ga", "O", "O", "O", "O", "O", "O", "Ga", "Ga", "Ga", "Ga", "O", "O", "O", "O", "O", "O", "Ga", "Ga", "Ga", "Ga", "O", "O", "O", "O", "O", "O", "Ga", "Ga", "Ga", "Ga", "O", "O", "O", "O", "O", "O", "Ga", "Ga", "Ga", "Ga", "O", "O", "O", "O", "O", "O", "Ga", "Ga", "Ga", "Ga", "O", "O", "O", "O", "O", "O", "Ga", "Ga", "Ga", "Ga", "O", "O", "O", "O", "O", "O", "Ga", "Ga", "Ga", "Ga", "O", "O", "O", "O", "O", "O", "Ga", "Ga", "Ga", "Ga", "O", "O", "O", "O", "O", "O", "Ga", "Ga", "Ga", "Ga", "O", "O", "O", "O", "O", "O", "Ga", "Ga", "Sn", "Sn", "Ni", "Sn", "Ni", "Ni", "Ni", "Sn", "Sn", "Sn", "Sn", "Ni", "Ni", "Sn", "Sn", "Sn", "Sn", "Ni", "Ni", "Ni", "Ni", "Sn", "Sn", "Sn", "Sn", "Ni", "Ni", "Sn", "Sn"], "cartesian_positions_angstrom": [[3.864, 2.226, -16.007], [3.969, 6.632, -15.849], [1.454, 6.625, -15.622], [1.385, 2.243, -15.596], [4.947, 4.328, -14.913], [2.442, 4.557, -14.317], [4.887, 0.41, -14.291], [2.378, -0.003, -14.108], [4.968, 2.684, -12.908], [4.95, 8.48, -11.961], [2.467, 4.411, -11.742], [3.436, 2.828, -11.312], [0.777, 1.546, -11.259], [3.228, 8.567, -11.229], [0.705, 4.162, -11.19], [0.902, 7.119, -11.182], [3.313, 5.866, -11.121], [2.504, 1.415, -10.346], [4.972, 5.756, -10.284], [2.476, 7.205, -9.987], [0.021, 2.868, -9.782], [1.761, 2.759, -8.996], [1.733, 0.127, -8.988], [4.025, 1.448, -8.975], [1.516, 5.752, -8.964], [4.225, 4.398, -8.939], [4.184, 7.067, -8.927], [4.985, 8.613, -8.159], [2.491, 4.333, -8.117], [2.492, 1.429, -7.54], [4.984, 5.769, -7.53], [0.756, 1.316, -6.735], [0.975, 4.317, -6.718], [3.241, 2.997, -6.717], [3.473, 0.006, -6.718], [0.764, 7.329, -6.715], [3.252, 5.619, -6.705], [-0.004, 2.875, -5.9], [2.498, 7.197, -5.901], [4.986, 0.002, -5.31], [2.491, 4.315, -5.294], [1.736, 8.508, -4.481], [4.229, 1.567, -4.481], [1.513, 2.877, -4.478], [4.228, 4.186, -4.478], [1.734, 5.883, -4.477], [4.007, 7.196, -4.48], [2.492, 1.439, -3.657], [0.0, 5.755, -3.657], [0.0, 2.878, -3.064], [2.492, 7.194, -3.064], [0.757, 4.445, -2.24], [3.249, 2.75, -2.24], [0.979, 1.439, -2.24], [3.249, 0.128, -2.24], [0.757, 7.066, -2.24], [3.471, 5.755, -2.24], [2.492, 4.316, -1.417], [0.0, 0.0, -1.417], [2.492, 1.439, -0.823], [0.0, 5.755, -0.823], [4.228, 1.311, 0.0], [1.736, 3.006, 0.0], [4.005, 4.316, 0.0], [1.736, 5.627, 0.0], [4.228, 7.322, 0.0], [1.513, 8.633, 0.0], [0.0, 2.878, 0.823], [2.492, 7.194, 0.823], [2.492, 4.316, 1.417], [4.984, 8.633, 1.417], [3.249, 5.884, 2.24], [0.757, 4.188, 2.24], [3.471, 2.878, 2.24], [0.757, 1.567, 2.24], [3.249, 8.505, 2.24], [0.979, 7.194, 2.24], [0.0, 5.755, 3.064], [2.492, 1.439, 3.064], [0.0, 2.878, 3.657], [2.492, 7.194, 3.657], [1.732, 2.744, 4.474], [4.225, 4.452, 4.467], [1.516, 5.755, 4.482], [4.234, 7.074, 4.478], [1.736, 0.123, 4.491], [4.004, 1.435, 4.474], [2.492, 4.303, 5.292], [4.984, 8.645, 5.297], [0.0, 5.739, 5.881], [2.491, 1.458, 5.915], [3.291, 3.005, 6.687], [3.25, 5.674, 6.701], [3.451, 8.623, 6.732], [0.977, 4.319, 6.725], [0.76, 1.313, 6.747], [0.731, 7.313, 6.755], [2.47, 7.204, 7.543], [0.015, 2.866, 7.747], [2.504, 4.315, 8.046], [4.972, 0.024, 8.104], [4.163, 4.205, 8.884], [1.589, 2.953, 8.943], [4.247, 1.504, 8.988], [1.786, 5.909, 8.955], [1.713, 8.526, 9.018], [4.038, 7.244, 9.07], [0.023, 5.662, 9.505], [2.526, 1.591, 9.721], [2.506, 7.389, 10.667], [0.109, 1.445, 11.877], [2.584, 1.027, 12.051], [0.041, 5.524, 12.082], [2.519, 5.75, 12.681], [1.096, 7.836, 13.369], [1.028, 3.455, 13.39], [3.498, 3.446, 13.615], [3.601, 7.853, 13.775], [1.345, 5.654, 15.003], [1.346, 1.32, 14.891], [0.047, 7.811, 15.842], [0.004, 3.482, 15.758], [3.725, 5.648, 16.684], [3.721, 1.329, 16.655], [1.568, 7.809, 17.82], [1.532, 3.489, 17.781], [4.046, 7.797, 18.314], [4.02, 3.496, 18.262], [2.67, 5.638, 19.169], [2.644, 1.337, 19.117], [0.173, 5.644, 19.652], [0.138, 1.323, 19.612], [2.97, 7.805, 20.777], [2.966, 3.486, 20.748], [1.659, 1.323, 21.59], [1.703, 5.654, 21.674], [0.36, 7.816, 22.543], [0.363, 3.481, 22.428]]}}], "notes_on_the_results": {"notes": ["the search could add or remove atoms at the chemical potentials given, as if from a reservoir, and the interface energy includes what that gained; had the two crystals been their only source, with pure elements left over, the same cells would give 1.46 J/m², or less if those elements reacted in turn"]}, "run_times": ["structure search with the learned potential PET-MAD, 3 runs (138 to 206 atoms): 906 to 1,350 s each on 16 vCPUs (AMD EPYC).", "r²SCAN relaxation in our DFT code, 3 runs (138 to 206 atoms): 233 to 986 s each on 16 vCPUs (AMD EPYC, Intel Xeon).", "r²SCAN single point in our DFT code (205 atoms): 955 s on 16 vCPUs (AMD EPYC).", "r²SCAN single point in our DFT code, 2 runs (138 to 206 atoms): 230 to 250 s each on 16 vCPUs (AMD EPYC)."]}